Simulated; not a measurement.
{"formula": "Tl2BiP2S7", "space_group": "C2/c", "property": "the gap in a hybrid made for molecules, with unscreened exchange at long range", "method": {"name": "a long-range corrected hybrid, starting from the crystal as relaxed in r²SCAN+rVV10", "program": "dft", "settings": {"hybrid": "CAM-B3LYP"}, "run_in": "CAM-B3LYP", "as_run": ["The DFT code calculated the crystal as relaxed in r²SCAN+rVV10, with no atom moved, in CAM-B3LYP, which has 19% exact exchange at short range and 65% at long range, with parameters fitted to molecules."], "in_general": "CAM-B3LYP (Yanai et al., 2004) and LC-ωPBE (Vydrov and Scuseria, 2006) lack a crystal's screening. Spin–orbit coupling and zero-point motion are left out. Allowing for those, in our tests CAM-B3LYP's gaps were 1 to 3 eV too wide in semiconductors and main-group oxides, and LC-ωPBE's 4 to 5, reaching 5 and 7 with partly filled d shells. CAM-B3LYP was within about 1 eV in alkali halides and alkaline-earth fluorides. The DFT code gives the levels and the moments. Our own scripts find the band edges, taking levels between the k-mesh's points from a like hybrid of shorter range.", "caveats": ["Spin–orbit coupling, which is left out, may narrow this gap. In our tests on 266 insulators with bismuth, pooled over methods from PBE and r²SCAN to hybrids and G₀W₀, it took 0.45 eV off the gap in the median, and up to 1.7."]}, "notes": ["The DFT code calculated the crystal as relaxed in r²SCAN+rVV10, with no atom moved, in CAM-B3LYP, which has 19% exact exchange at short range and 65% at long range, with parameters fitted to molecules."], "values": {"band_gap_by_CAM-B3LYP_in_eV": 5.39}, "structure": {"cell": {"a": 23.042, "b": 6.69, "c": 18.422, "beta": 121.01}, "sites": [["Tl", "8f", 0.0095, 0.0288, 0.3831], ["Tl", "8f", 0.1799, 0.4966, 0.5258], ["Bi", "8f", 0.1616, 0.4525, 0.7452], ["P", "8f", 0.049, 0.4773, 0.811], ["P", "8f", 0.163, 0.0065, 0.1351], ["S", "8f", 0.0256, 0.48, 0.9006], ["S", "8f", 0.098, 0.2237, 0.8095], ["S", "8f", 0.0986, 0.2301, 0.5842], ["S", "8f", 0.1013, 0.2804, 0.308], ["S", "8f", 0.1051, 0.257, 0.1005], ["S", "8f", 0.218, 0.032, 0.765], ["S", "8f", 0.2288, 0.0124, 0.0911]], "relaxed_in": "r²SCAN+rVV10", "starting_structure": "a measured one from the Crystallography Open Database"}, "notes_on_the_results": {"notes": ["Band gap (CAM-B3LYP): 5.39 eV, indirect, from a point near k = (0, 0.33, 0) to a point near k = (0.31, 0, −0.38). The least direct gap is 5.45 eV, at Γ. Spin–orbit coupling, which is left out, may narrow this gap. In our tests on 266 insulators with bismuth, pooled over methods from PBE and r²SCAN to hybrids and G₀W₀, it took 0.45 eV off the gap in the median, and up to 1.7. r²SCAN+rVV10's own gap is 2.29 eV, and its least direct gap is 2.40 eV. Here k is in the reciprocal axes of the conventional cell."]}, "run_times": {"this_calculation": ["CAM-B3LYP single point (48 atoms, 5 k-points): 2.1 min on 32 vCPUs (AMD EPYC).", "The DFT code, double-range-separated hybrid single point with band energies (48 atoms, 5 k-points, bands at 10 k-points): 12 min on 32 vCPUs (AMD EPYC).", "Together these used 7.4 vCPU-hours."]}}